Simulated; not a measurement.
{"formula": "TiNiRh4Zn2", "space_group": "P4/mmm", "property": "optical response and colour of a metal", "method": {"name": "r²SCAN", "program": "dft", "known_error": "In our tests on 21 metals, its reflectance near 633 nm missed the measured one by 4 percentage points in the median, but by 19 to 28 in copper, TiN and AuAl₂, and in an earlier test by 38 in VN."}, "notes": ["The spectrum is that of independent particles, without local fields or spin–orbit coupling. The free electrons' damping isn't calculated, but taken as 0.1 eV. The transitions between bands are smeared by 0.1 eV, and their lifetimes, which would smooth peaks and dips, are left out.", "A reflectance is a flat surface's at normal incidence, and the colour is that of its mirror reflection in daylight. They and ε are means over polarisations. The film is free-standing and has that mean ε, and the sunlight is AM1.5G. The sphere is far smaller than the wavelength, and a value for a range is a mean over photon energy. The dip is the lowest clear local minimum from 390 to 750 nm, and its place is only rough.", "These are the figures of the magnetic order that is given, and can change much with that order. The plasma energy and colour can be far off if the moments are false.", "The lowest plasmon is taken as the first energy at which ε₁ rises through zero with an ε₂ under 2, or under 5 if that zero is sharp. The strongest peak of energy loss can lie far higher. Over 8 eV ε₁ often grazes zero, so the plasmon can be many eV wide, and another zero could have counted. Its energy hasn't been tested against measurement.", "The remaining notes are on the crystal's structure and ground state.", "r²SCAN can give a metal moments that are too large, or that the real one lacks, and can choose the wrong order."], "structure": {"cell": {"a": 4.229, "c": 5.969}, "sites": [["Ti", "1a", 0, 0, 0], ["Ni", "1d", 0.5, 0.5, 0.5], ["Rh", "4i", 0, 0.5, 0.2549], ["Zn", "1b", 0, 0, 0.5], ["Zn", "1c", 0.5, 0.5, 0]], "relaxed_in": "r²SCAN", "starting_structure": "a calculated one from the Open Quantum Materials Database"}, "values": {"unscreened_plasma_energy_of_free_electrons_eV": 3.03, "least_unscreened_plasma_energy_over_polarisations_eV": 2.61, "polarisation_of_plasmon_and_onset": "across c", "lowest_plasmon_eV": 13.5, "interband_onset_eV": null, "reflectance_percent": {"450 nm": 59, "550 nm": 60, "633 nm": 58, "650 nm": 58}, "permittivity_at_633_nm": {"ε1": 6.4, "ε2": 31}, "dip_in_reflectance": {"wavelength_nm": 690, "reflectance_percent": 58}, "interband_ε2": {"0.5 eV": 40, "0.75 eV": 41, "1 eV": 57, "1.25 eV": 42, "1.5 eV": 34, "2 eV": 31, "3 eV": 22, "5 eV": 7.1}, "colour_CIELAB": {"L*": 82, "a*": -1, "b*": 1, "C*": 1}, "sunlight_absorbed_by_an_opaque_piece_percent": 39, "daylight_through_a_10_nm_film_percent": 14, "width_of_hyperbolic_range_eV": 0.0, "absorption_of_a_small_sphere_in_water_um2_per_um3": {"400 to 700 nm": 9.6, "700 to 1350 nm": 3.4}, "mean_interband_ε2_from_800_to_2500_nm": 44}, "ground_state": {"method": "r²SCAN", "program": "dft", "energy_above_hull_meV_per_atom": 30, "magnetic_order": "ferromagnetic"}, "notes_on_the_results": {"notes": ["The free electrons' plasma energy is 3.03 eV (3.2 across c and 2.6 along c). The plasmon is given for light polarised across c, where the crystal conducts best. That polarisation's ε₁ first rises through zero at 0.41 eV, but with an ε₂ of 54 that is too damped to count as a plasmon. The lowest zero that is sharp, or has little loss, is the plasmon at 13.50 eV.", "Up to 8 eV, the mean ε₂ of the transitions between bands has a local peak of 57 at 1.0 eV. For light polarised across c, the ε₂ of the transitions between bands is already over 1 at 0.3 eV, the lowest energy that is looked at, so no onset is given. A clear window, in which it stays under 1 just above the plasmon, is looked for only where the plasmon lies under 5 eV.", "At 633 nm, depending on the polarisation, it reflects 59% across c and 55% along c, a contrast of 5 points by the unrounded values.", "The absorption of a small sphere of it in water has no strong, clear peak between 0.5 and 5 eV, but rises to 75 μm² per μm³ by 5 eV. The sphere's plasmon needs ε₁ near −3.5 and a small ε₂.", "From 2.20 eV to 2.58 eV, ε₁ is negative for one polarisation and positive for another, and that is the widest of several such stretches. But to count as hyperbolic it has to be larger in size than ε₂ in both, and no such range is 0.05 eV wide. Within that stretch it comes nearest at 2.35 eV, where ε is −2.0 + 28i across c and 2.5 + 32i along c."]}, "run_times": {"this_property": ["r²SCAN single point with independent-particle optics (8 atoms, 810 k-points, 405-point k-mesh for the optics, 127 bands, k·p interpolation between the k-points, spin-polarised): 1.7 min on 4 vCPUs (AMD EPYC)."]}}